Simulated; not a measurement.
{"material": "Tl(0001) on Cu₂O(111) (cuprite structure)", "family": "metal films on ceramics with which they would react", "design": {"metal": "Tl(0001)", "substrate": "Cu2O(111)"}, "interface": "Tl(0001) on Cu₂O(111) (cuprite structure)", "metal_structure": "hcp", "model": "A clean film on a clean face, at 0 K. It is strained to a common cell with at least six of its atoms to a layer, and never to a smaller one or a multiple of that, even where the two lattices match, so it usually meets the face at many different sites. The work of adhesion is the work to part them, or twice the metal's surface energy if that is less. The contact angle follows from it by the Young–Dupré equation.", "method": "r²SCAN+rVV10 with PAW at 450 eV, in the DFT code. The learned potential PET-MAD searched for the face's reconstruction and the film's placing, and DFT relaxed the lowest that it found, with the ceramic's lower half held and the film's outer layers rigid. There is no dipole correction. Each material's crystal and surface energy, and an insulator's band edges, were calculated once beforehand, and aren't among this design's timed runs.", "check_against_measurements": {"summary": "This method failed its check. On 45 pairs that would react, changes in the work of adhesion were 1.3 J/m² from those of liquid drops, mostly read at second hand, where 0.45 was allowed and predicting none gives 0.94. Under half of the large changes had the right sign. The drops' works were divided by 0.78, for temperature. A real drop lies on the products of its reaction, while this film lies on the unreacted crystal. The angle was not scored, and the height and any barrier are unchecked.", "properties": {}}, "known_limit": "The work to part is the strained film's, while the metal's surface energy is the unstrained one. The contact angle, the cap on the work of adhesion and any interface energy therefore mix the two, and may be biased where the strain changes the film's area by over 5%, as it does in this cell. The size of that bias wasn't calculated.", "warnings": ["A barrier below about 1 eV may be no barrier at all, since r²SCAN's Fermi level stops near its own conduction edge, which lies up to 0.8 eV below HSE06's."], "work_of_adhesion_J_per_m2": 0.94, "work_to_part_J_per_m2": 1.15, "work_to_part_before_sides_relax_J_per_m2": 1.37, "work_to_part_by_PET_MAD_J_per_m2": 0.93, "given_back_as_sides_relax_J_per_m2": {"film": 0.05, "ceramic": 0.16}, "contact_angle_degrees": 0, "metal_surface_energy_J_per_m2": 0.47, "ceramic_surface_energy_mean_of_both_faces_J_per_m2": 1.05, "first_layer_above_highest_ceramic_atom_angstrom": 1.95, "first_layer_to_nearest_ceramic_atom": {"Tl–O": {"least_angstrom": 2.62, "mean_angstrom": 3.1, "film_atoms": 13, "film_atoms_near_the_least": 6, "near_means_within_angstrom": 0.35}, "Tl–Cu": {"least_angstrom": 2.59, "mean_angstrom": 2.92, "film_atoms": 13, "film_atoms_near_the_least": 9, "near_means_within_angstrom": 0.35}}, "in_the_top_angstrom_of_a_cell_of_the_bare_face": "1 O and 4 Cu", "area_angstrom2": 123.9, "film_principal_strains": [-0.0492, -0.0492], "angle_as_laid_between_film_shortest_in_plane_bond_and_face_shortest_repeat_degrees": 13.9, "k_mesh": [3, 3, 1], "electron_barrier_with_HSE06_edges_eV": 0.84, "ceramic_HSE06_gap_on_its_mesh_eV": 2.07, "barrier_range_over_the_middle_atoms_eV": 0.48, "barrier_definition": "The bulk's HSE06 conduction edge, lined up on the electrostatic potential at the slab's middle atoms, less the slab's r²SCAN+rVV10 Fermi level. The range is the span of those atoms' line-ups. That span is between single sites of a thin, relaxed slab, and isn't the mean's error. In 173 test designs the innermost atoms alone moved the mean by at most about 0.25 eV.", "bulk_HSE06_and_r2SCAN_edges_seconds_on_16_CPUs": 8, "structure_relaxed_by_PET_MAD": {"cell_angstrom": [[11.961, 0.0, 0.0], [5.981, 10.359, 0.0], [0.0, 0.0, 30.545]], "elements": ["O", "O", "O", "O", "Cu", "Cu", "Cu", "Cu", "Cu", "Cu", "Cu", "Cu", "Cu", "Cu", "Cu", "Cu", "Cu", "Cu", "Cu", "Cu", "O", "O", "O", "O", "O", "O", "O", "O", "Cu", "Cu", "Cu", "Cu", "Cu", "Cu", "Cu", "Cu", "Cu", "Cu", "Cu", "Cu", "Cu", "Cu", "Cu", "Cu", "O", "O", "O", "O", "O", "O", "O", "O", "Cu", "Cu", "Cu", "Cu", "Cu", "Cu", "Cu", "Cu", "Cu", "Cu", "Cu", "Cu", "Cu", "Cu", "Cu", "Cu", "O", "O", "O", "O", "O", "O", "O", "O", "Cu", "Cu", "Cu", "Cu", "Cu", "Cu", "Cu", "Cu", "Cu", "Cu", "Cu", "Cu", "Cu", "Cu", "Cu", "Cu", "O", "O", "O", "O", "Tl", "Tl", "Tl", "Tl", "Tl", "Tl", "Tl", "Tl", "Tl", "Tl", "Tl", "Tl", "Tl", "Tl", "Tl", "Tl", "Tl", "Tl", "Tl", "Tl", "Tl", "Tl", "Tl", "Tl", "Tl", "Tl", "Tl", "Tl", "Tl", "Tl", "Tl", "Tl", "Tl", "Tl", "Tl", "Tl", "Tl", "Tl", "Tl", "Tl", "Tl", "Tl", "Tl", "Tl", "Tl", "Tl", "Tl", "Tl", "Tl", "Tl", "Tl", "Tl"], "positions_angstrom": [[6.424, 10.207, 5.5], [3.434, 5.028, 5.5], [12.405, 10.207, 5.5], [9.415, 5.028, 5.5], [7.048, 3.242, 6.388], [10.039, 8.421, 6.388], [13.029, 3.242, 6.388], [16.019, 8.421, 6.388], [1.82, 0.795, 6.198], [4.81, 5.974, 6.198], [7.8, 0.795, 6.198], [10.79, 5.974, 6.198], [3.418, 3.344, 6.139], [6.408, 8.524, 6.139], [9.399, 3.344, 6.139], [12.389, 8.524, 6.139], [4.92, 0.591, 6.181], [7.91, 5.77, 6.181], [10.901, 0.591, 6.181], [13.891, 5.77, 6.181], [3.425, 1.579, 6.677], [6.415, 6.758, 6.677], [9.406, 1.579, 6.677], [12.396, 6.758, 6.677], [5.958, 3.451, 7.92], [8.949, 8.63, 7.92], [11.939, 3.451, 7.92], [14.929, 8.63, 7.92], [3.154, 1.663, 8.526], [6.145, 6.842, 8.526], [9.135, 1.663, 8.526], [12.125, 6.842, 8.526], [7.426, 4.311, 8.654], [10.416, 9.49, 8.654], [13.406, 4.311, 8.654], [16.396, 9.49, 8.654], [6.007, 1.746, 8.591], [8.998, 6.925, 8.591], [11.988, 1.746, 8.591], [14.978, 6.925, 8.591], [4.501, 4.321, 8.583], [7.491, 9.5, 8.583], [10.481, 4.321, 8.583], [13.472, 9.5, 8.583], [0.0, 0.0, 9.154], [2.99, 5.179, 9.154], [5.98, 0.0, 9.154], [8.971, 5.179, 9.154], [2.902, 1.761, 10.353], [5.96, 6.959, 10.358], [8.97, 1.695, 10.363], [11.922, 6.935, 10.351], [11.96, -0.025, 10.988], [15.026, 5.205, 10.982], [5.92, 0.048, 10.98], [8.944, 5.087, 10.981], [4.428, 2.626, 10.937], [7.457, 7.819, 11.018], [10.451, 2.596, 11.015], [13.44, 7.794, 11.003], [8.895, 10.387, 11.008], [5.98, 5.2, 10.924], [14.928, 10.324, 11.025], [11.926, 5.183, 10.985], [13.371, 2.634, 11.008], [16.405, 7.809, 10.994], [7.449, 2.574, 10.926], [10.402, 7.823, 10.953], [5.958, 3.465, 11.534], [8.934, 8.678, 11.706], [11.905, 3.488, 11.73], [14.923, 8.625, 11.74], [11.924, -0.027, 12.823], [15.093, 5.246, 12.816], [5.82, 0.105, 12.81], [8.931, 5.014, 12.816], [5.856, 3.4, 13.434], [9.032, 8.442, 13.614], [11.698, 3.133, 13.627], [15.251, 8.522, 13.65], [1.42, 0.99, 13.354], [4.647, 6.082, 13.452], [7.362, 0.942, 13.364], [10.45, 6.002, 13.173], [3.09, 3.494, 13.38], [6.016, 8.567, 13.395], [8.93, 3.271, 13.428], [11.81, 8.655, 13.18], [4.348, 1.047, 13.398], [7.476, 5.981, 13.39], [10.359, 0.798, 13.394], [13.515, 6.134, 13.156], [2.862, 1.838, 14.102], [6.113, 6.902, 14.16], [8.877, 1.588, 14.133], [11.952, 6.908, 13.688], [16.585, 8.98, 16.048], [19.808, 9.688, 15.801], [20.747, 12.815, 16.618], [21.528, 16.048, 16.264], [23.11, 10.474, 16.143], [23.926, 13.742, 15.995], [18.798, 6.563, 16.63], [26.264, 11.397, 16.605], [27.155, 14.584, 16.228], [22.01, 7.294, 15.822], [17.551, 12.083, 16.014], [30.442, 15.184, 15.609], [25.401, 8.238, 15.677], [15.231, 7.685, 19.102], [18.425, 8.456, 19.392], [19.366, 11.61, 19.425], [20.23, 14.875, 19.494], [21.61, 9.212, 19.005], [22.677, 12.378, 19.314], [23.454, 15.562, 19.368], [24.838, 9.909, 19.478], [25.814, 13.305, 19.359], [26.851, 16.437, 19.491], [28.1, 10.86, 19.395], [29.083, 13.997, 19.021], [23.999, 6.822, 18.377], [16.635, 8.973, 22.286], [19.855, 9.769, 22.286], [20.775, 12.957, 22.286], [21.695, 16.144, 22.286], [23.075, 10.566, 22.286], [23.996, 13.754, 22.286], [18.935, 6.582, 22.286], [26.296, 11.363, 22.286], [27.216, 14.55, 22.286], [22.155, 7.379, 22.286], [17.555, 12.16, 22.286], [30.436, 15.347, 22.286], [25.376, 8.176, 22.286], [15.255, 7.645, 25.045], [18.475, 8.441, 25.045], [19.395, 11.629, 25.045], [20.315, 14.816, 25.045], [21.695, 9.238, 25.045], [22.615, 12.426, 25.045], [23.536, 15.613, 25.045], [24.916, 10.035, 25.045], [25.836, 13.222, 25.045], [26.756, 16.41, 25.045], [28.136, 10.832, 25.045], [29.056, 14.019, 25.045], [23.996, 6.848, 25.045]]}, "structure_relaxed_by_DFT": {"cell_angstrom": [[11.961, 0.0, 0.0], [5.981, 10.359, 0.0], [0.0, 0.0, 30.545]], "elements": ["O", "O", "O", "O", "Cu", "Cu", "Cu", "Cu", "Cu", "Cu", "Cu", "Cu", "Cu", "Cu", "Cu", "Cu", "Cu", "Cu", "Cu", "Cu", "O", "O", "O", "O", "O", "O", "O", "O", "Cu", "Cu", "Cu", "Cu", "Cu", "Cu", "Cu", "Cu", "Cu", "Cu", "Cu", "Cu", "Cu", "Cu", "Cu", "Cu", "O", "O", "O", "O", "O", "O", "O", "O", "Cu", "Cu", "Cu", "Cu", "Cu", "Cu", "Cu", "Cu", "Cu", "Cu", "Cu", "Cu", "Cu", "Cu", "Cu", "Cu", "O", "O", "O", "O", "O", "O", "O", "O", "Cu", "Cu", "Cu", "Cu", "Cu", "Cu", "Cu", "Cu", "Cu", "Cu", "Cu", "Cu", "Cu", "Cu", "Cu", "Cu", "O", "O", "O", "O", "Tl", "Tl", "Tl", "Tl", "Tl", "Tl", "Tl", "Tl", "Tl", "Tl", "Tl", "Tl", "Tl", "Tl", "Tl", "Tl", "Tl", "Tl", "Tl", "Tl", "Tl", "Tl", "Tl", "Tl", "Tl", "Tl", "Tl", "Tl", "Tl", "Tl", "Tl", "Tl", "Tl", "Tl", "Tl", "Tl", "Tl", "Tl", "Tl", "Tl", "Tl", "Tl", "Tl", "Tl", "Tl", "Tl", "Tl", "Tl", "Tl", "Tl", "Tl", "Tl"], "positions_angstrom": [[6.424, 10.207, 5.5], [3.434, 5.028, 5.5], [12.405, 10.207, 5.5], [9.415, 5.028, 5.5], [7.048, 3.242, 6.388], [10.039, 8.421, 6.388], [13.029, 3.242, 6.388], [16.019, 8.421, 6.388], [1.82, 0.795, 6.198], [4.81, 5.974, 6.198], [7.8, 0.795, 6.198], [10.79, 5.974, 6.198], [3.418, 3.344, 6.139], [6.408, 8.524, 6.139], [9.399, 3.344, 6.139], [12.389, 8.524, 6.139], [4.92, 0.591, 6.181], [7.91, 5.77, 6.181], [10.901, 0.591, 6.181], [13.891, 5.77, 6.181], [3.425, 1.579, 6.677], [6.415, 6.758, 6.677], [9.406, 1.579, 6.677], [12.396, 6.758, 6.677], [5.958, 3.451, 7.92], [8.949, 8.63, 7.92], [11.939, 3.451, 7.92], [14.929, 8.63, 7.92], [3.154, 1.663, 8.526], [6.145, 6.842, 8.526], [9.135, 1.663, 8.526], [12.125, 6.842, 8.526], [7.426, 4.311, 8.654], [10.416, 9.49, 8.654], [13.406, 4.311, 8.654], [16.396, 9.49, 8.654], [6.007, 1.746, 8.591], [8.998, 6.925, 8.591], [11.988, 1.746, 8.591], [14.978, 6.925, 8.591], [4.501, 4.321, 8.583], [7.491, 9.5, 8.583], [10.481, 4.321, 8.583], [13.472, 9.5, 8.583], [0.0, 0.0, 9.154], [2.99, 5.179, 9.154], [5.98, 0.0, 9.154], [8.971, 5.179, 9.154], [2.915, 1.777, 10.353], [5.945, 6.954, 10.358], [8.96, 1.703, 10.363], [11.919, 6.928, 10.346], [11.954, -0.008, 10.984], [15.017, 5.213, 10.98], [5.916, 0.059, 10.977], [8.943, 5.096, 10.979], [4.434, 2.636, 10.978], [7.447, 7.815, 11.008], [10.449, 2.585, 11.028], [13.433, 7.794, 10.997], [8.907, 10.399, 10.997], [5.976, 5.205, 10.966], [14.93, 10.331, 11.027], [11.918, 5.178, 10.988], [13.373, 2.631, 11.015], [16.397, 7.81, 11.007], [7.444, 2.578, 10.961], [10.399, 7.81, 10.953], [5.96, 3.472, 11.593], [8.93, 8.683, 11.672], [11.903, 3.481, 11.732], [14.91, 8.629, 11.738], [11.932, -0.032, 12.811], [15.083, 5.258, 12.807], [5.81, 0.11, 12.798], [8.919, 4.996, 12.804], [5.916, 3.385, 13.512], [8.916, 8.508, 13.601], [11.654, 3.077, 13.628], [15.37, 8.563, 13.637], [1.425, 0.978, 13.367], [4.64, 6.095, 13.436], [7.352, 0.941, 13.362], [10.433, 5.99, 13.154], [3.078, 3.501, 13.356], [6.046, 8.568, 13.405], [8.906, 3.252, 13.418], [11.786, 8.661, 13.16], [4.334, 1.047, 13.383], [7.464, 5.964, 13.369], [10.362, 0.776, 13.403], [13.499, 6.134, 13.147], [2.86, 1.851, 14.085], [6.114, 6.892, 14.145], [8.875, 1.568, 14.121], [11.929, 6.91, 13.643], [16.627, 8.959, 16.063], [19.797, 9.728, 15.841], [20.73, 12.855, 16.626], [21.571, 16.103, 16.213], [23.059, 10.509, 16.059], [23.914, 13.735, 16.102], [18.844, 6.532, 16.633], [26.236, 11.393, 16.64], [27.195, 14.534, 16.157], [21.938, 7.301, 15.742], [17.507, 12.072, 16.027], [30.5, 15.124, 15.534], [25.449, 8.343, 15.567], [15.258, 7.734, 18.926], [18.474, 8.428, 19.363], [19.391, 11.606, 19.398], [20.2, 14.945, 19.438], [21.579, 9.211, 18.757], [22.712, 12.351, 19.234], [23.428, 15.559, 19.294], [24.767, 9.799, 19.422], [25.846, 13.349, 19.293], [26.998, 16.45, 19.424], [28.102, 10.848, 19.36], [29.133, 13.964, 18.848], [24.056, 6.796, 18.09], [16.63, 8.971, 22.14], [19.85, 9.767, 22.14], [20.77, 12.955, 22.14], [21.69, 16.142, 22.14], [23.07, 10.564, 22.14], [23.99, 13.752, 22.14], [18.93, 6.58, 22.14], [26.29, 11.361, 22.14], [27.211, 14.548, 22.14], [22.15, 7.377, 22.14], [17.55, 12.158, 22.14], [30.431, 15.345, 22.14], [25.37, 8.174, 22.14], [15.25, 7.643, 24.898], [18.47, 8.439, 24.898], [19.39, 11.627, 24.898], [20.31, 14.814, 24.898], [21.69, 9.236, 24.898], [22.61, 12.424, 24.898], [23.53, 15.611, 24.898], [24.91, 10.033, 24.898], [25.83, 13.22, 24.898], [26.75, 16.408, 24.898], [28.131, 10.83, 24.898], [29.051, 14.017, 24.898], [23.99, 6.846, 24.898]]}, "work_of_adhesion_is_capped": "The calculated work to part is larger than the metal's own work of cohesion, so the work of adhesion is the latter. The work to part is the interface's, and a margin of under about 0.1 J/m² doesn't settle which would break first.", "notes_on_the_results": {"warnings": ["By PET-MAD's energies of known phases, these two would react, by 0.10 eV an atom. This is their contact before any new phase has grown."]}, "run_times": ["search of a film's placings with PET-MAD (148 atoms): 140 s on 16 vCPUs (AMD EPYC).", "r²SCAN+rVV10 relaxation of a slab, 5 runs (52 to 148 atoms): 94 to 2,706 s each on 16 vCPUs (AMD EPYC, Intel Xeon).", "r²SCAN+rVV10 levels of a slab (148 atoms): 436 s on 16 vCPUs (Intel Xeon)."]}